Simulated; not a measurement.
{"formula": "FrFe2S3", "space_group": "Cmcm", "property": "relaxed structure and formation energy", "method": {"name": "r²SCAN+rVV10", "program": "dft", "known_error": "On compounds with a large volume per atom in our tests, it missed measured formation enthalpies by 0.06 eV per atom and volumes by 1.7% on average."}, "notes": ["DFT took every step of the relaxation. No distortion of lower symmetry was looked for, except any that an order of spins or orbitals brings, so the crystal may be unstable against one.", "The values with spin–orbit coupling rest on a further run, with no atom moved and the spins started along c. All the others leave it out.", "The hull is built from a list of measured and predicted phases of these elements, in the same method. Most of those were relaxed by a learned potential and then loosely by DFT, which in a few left the potential's cell as it was.", "A label such as S1 counts that element's sites, in the structure's order.", "Our list of phases has no other structure of this formula, so none was compared.", "Nearly all the compounds of Fr from which the hull is built are copies of like elements' compounds, so a missing competing phase is likelier than usual.", "Francium has no stable isotope, so this crystal is radioactive.", "Its gap is called direct or indirect in the zone of the magnetic cell, which is twice as large as the crystal's primitive cell and folds its bands.", "Without a U, the gap in r²SCAN+rVV10 of a compound with moments on an open d shell can be several times too narrow.", "r²SCAN+rVV10 can choose the wrong magnetic order, or give one to a crystal that really has none."], "structure": {"cell": {"a": 9.602, "b": 11.645, "c": 5.515}, "sites": [["Fr", "4c", 0, 0.1645, 0.25], ["Fe", "8e", 0.3617, 0, 0], ["S", "4c", 0, 0.6122, 0.25], ["S", "8g", 0.2373, 0.8934, 0.25]], "relaxed_in": "r²SCAN+rVV10", "before_relaxation": {"source": "a guess, made by putting other elements into another crystal's structure, with its cell estimated from like compounds, by learned potentials and a fit to DFT's volumes", "space_group": "Cmcm", "cell": {"a": 9.593, "b": 12.038, "c": 5.395}, "sites": [["Fr", "4c", 0, 0.1723, 0.25], ["Fe", "8e", 0.3664, 0, 0], ["S", "4c", 0, 0.6124, 0.25], ["S", "8g", 0.2345, 0.9015, 0.25]]}}, "values": {"formation_energy_eV_per_atom": -0.932, "energy_above_hull_meV_per_atom": 0, "band_gap_eV": 1.38, "gap_is_direct": false, "least_direct_gap_eV": 1.41, "density_g_per_cm3": 4.64, "volume_Å3_per_atom": 25.7, "magnetic_order": "antiferromagnetic", "kind_of_order_is_decided_in_this_method": true, "net_moment_μB_per_formula_unit": 0.0, "formation_energy_with_spin_orbit_eV_per_atom": -0.932, "band_gap_with_spin_orbit_eV": 1.38, "dimensions_of_bonding": 3, "is_polar": false, "nearest_neighbours_Å": {"Fe–S": 2.21, "Fr–S": 3.64}, "neighbours": {"Fr": "10 S at 3.64 to 3.89 Å", "Fe": "4 S (2 at 2.21 and 2 at 2.32 Å) and 3 Fe (1 at 2.66 and 2 at 2.76 Å) [FeS₄ tetrahedron, angles 105 to 114°]", "S1": "4 Fe at 2.32 Å and 2 Fr at 3.79 Å", "S2": "2 Fe at 2.21 Å (77° apart) and 4 Fr (2 at 3.64, 1 at 3.67 and 1 at 3.89 Å)"}, "lowest_mixture_of_other_formulas": [{"formula": "FrFeS2", "space_group": "Immm", "share_of_atoms": 0.667, "formation_energy_eV_per_atom": -1.063, "structure_is_by_analogy": true}, {"formula": "FeS", "space_group": "P4/nmm", "share_of_atoms": 0.333, "formation_energy_eV_per_atom": -0.532, "structure_is_from": "the Materials Project"}], "energy_above_that_mixture_meV_per_atom": -46}, "notes_on_the_results": {"notes": ["Through its 4 S, Fe shares edges with 3 Fe, and corners with 2 Fe (Fe–S–Fe 111°). That count leaves out Fr.", "The formation energy is relative to bcc Fr (a calculated form, as the solid has never been made), ferromagnetic bcc Fe and orthorhombic S₈.", "The relaxed crystal is itself among the listed phases, one built by analogy with a form of CsFe₂S₃."]}, "run_times": {"relaxation_and_ground_state": ["r²SCAN+rVV10 single point (12 atoms, 32 k-points, spin-polarised): 31 s on 4 vCPUs (AMD EPYC).", "r²SCAN+rVV10 single point, 34 runs: from 12 s (12 atoms, 180 k-points, light settings) to 2.3 min (24 atoms, 96 k-points, spin-polarised, light settings) on 16 vCPUs, summing to 29 min.", "r²SCAN+rVV10 relaxation, 7 runs: from 17 s (12 atoms, 144 k-points, 2 steps) to 6.9 min (24 atoms, 18 k-points, spin-polarised, 8 steps) on 16 vCPUs, summing to 21 min.", "r²SCAN+rVV10 single point with band energies, 3 runs (24 atoms, spin-polarised): from 72 s (12 k-points, bands at 13 k-points) to 3.7 min (72 k-points, bands at 59 k-points) on 16 vCPUs (Intel Xeon), summing to 7.5 min.", "r²SCAN+rVV10+SOC single point with band energies (24 atoms, 12 k-points, bands at 13 k-points): 8.3 min on 16 vCPUs (Intel Xeon).", "Together these used 18 vCPU-hours."]}}